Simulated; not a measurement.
{"formula": "CaLaPdZn", "space_group": "Amm2", "property": "optical response and colour of a metal", "method": {"name": "r²SCAN", "program": "dft", "known_error": "In our tests on 21 metals, its reflectance near 633 nm missed the measured one by 4 percentage points in the median, but by 19 to 28 in copper, TiN and AuAl₂, and in an earlier test by 38 in VN."}, "notes": ["The spectrum is that of independent particles, without local fields or spin–orbit coupling. The free electrons' damping isn't calculated, but taken as 0.1 eV. The transitions between bands are smeared by 0.1 eV, and their lifetimes, which would smooth peaks and dips, are left out.", "A reflectance is a flat surface's at normal incidence, and the colour is that of its mirror reflection in daylight. They and ε are means over polarisations. The film is free-standing and has that mean ε, and the sunlight is AM1.5G. The sphere is far smaller than the wavelength, and a value for a range is a mean over photon energy.", "r²SCAN misplaces the f levels of La, so the transitions from or to them are unreliable.", "The lowest plasmon is taken as the first energy at which ε₁ rises through zero with an ε₂ under 2, or under 5 if that zero is sharp. The strongest peak of energy loss can lie far higher. Over 8 eV ε₁ often grazes zero, so the plasmon can be many eV wide, and another zero could have counted. Its energy hasn't been tested against measurement."], "structure": {"cell": {"a": 4.312, "b": 4.11, "c": 11.615}, "sites": [["Ca", "2a", 0, 0, 0], ["La", "2b", 0.5, 0, 0.2794], ["Pd", "2a", 0, 0, 0.7136], ["Zn", "2b", 0.5, 0, 0.5707]], "relaxed_in": "r²SCAN", "starting_structure": "a calculated one from the Alexandria database"}, "values": {"unscreened_plasma_energy_of_free_electrons_eV": 3.27, "polarisation_of_plasmon_and_onset": "none, as they are those of the mean ε", "lowest_plasmon_eV": 11.01, "interband_onset_eV": null, "reflectance_percent": {"450 nm": 49, "550 nm": 56, "633 nm": 58, "650 nm": 59}, "permittivity_at_633_nm": {"ε1": -6.0, "ε2": 12}, "interband_ε2": {"0.5 eV": 95, "0.75 eV": 71, "1 eV": 40, "1.25 eV": 26, "1.5 eV": 18, "2 eV": 12, "3 eV": 7.1, "5 eV": 4.6}, "plasmonic_quality_−ε1/ε2_at_633_nm": 0.5, "colour_CIELAB": {"L*": 79, "a*": -2, "b*": 7, "C*": 7}, "sunlight_absorbed_by_an_opaque_piece_percent": 36, "daylight_through_a_10_nm_film_percent": 37, "width_of_hyperbolic_range_eV": 0.0, "absorption_of_a_small_sphere_in_water_um2_per_um3": {"400 to 700 nm": 29, "700 to 1350 nm": 5.4}, "mean_interband_ε2_from_800_to_2500_nm": 47}, "ground_state": {"method": "r²SCAN", "program": "dft", "energy_above_hull_meV_per_atom": 21, "magnetic_order": "none"}, "notes_on_the_results": {"notes": ["The free electrons' plasma energy is 3.27 eV (3.3 along a, 3.2 along b and 3.3 along c). The mean ε₁ first rises through zero at 0.31 eV, but with an ε₂ of 120 that is too damped to count as a plasmon. The lowest zero that is sharp, or has little loss, is the plasmon at 11.01 eV.", "Up to 8 eV, the mean ε₂ of the transitions between bands has a local peak of 96 at 0.5 eV. It is already over 1 at 0.3 eV, the lowest energy that is looked at, so no onset is given. A clear window, in which it stays under 1 just above the plasmon, is looked for only where the plasmon lies under 5 eV.", "At 633 nm, depending on the polarisation, it reflects 62% along a, 56% along b and 56% along c, a contrast of 6 points.", "The absorption of a small sphere of it in water has no strong, clear peak between 0.5 and 5 eV, but rises to 94 μm² per μm³ by 5 eV. The sphere's plasmon needs ε₁ near −3.5 and a small ε₂.", "From 6.27 eV to 6.60 eV, ε₁ is negative for one polarisation and positive for another, and that is the widest of several such stretches. But to count as hyperbolic it has to be larger in size than ε₂ in both, and no such range is 0.05 eV wide. Within that stretch it comes nearest at 6.48 eV, where ε is −0.75 + 2.3i along a, −0.94 + 2.5i along b and 0.50 + 3.3i along c."]}, "run_times": {"this_property": ["r²SCAN single point with independent-particle optics (4 atoms, 576 k-points, 79 bands, k·p interpolation between the k-points): 65 s on 4 vCPUs (AMD EPYC)."]}}